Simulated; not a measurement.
{"material": "amorphous Ge₃₁As₂₈Se₄₁", "nominal_atomic_percent": {"As": 28.0, "Ge": 31.0, "Se": 41.0}, "how_its_cells_were_made": "A learned potential (a NEP) cooled 6 melts of about 100 atoms (starting temperature 1200 K) at 0.7 K/ps, under 0.3 GPa, and another, PET-MAD, annealed them. VASP, in r²SCAN+rVV10 without spin, then relaxed each glass's atoms and volume at 0 K. The melts were cooled under a load, which was chosen to bring six trial glasses near their measured densities. So fast a quench leaves more disorder than a real glass has, and the composition may really crystallise or unmix.", "cells": 6, "density": {"method": "The volume that VASP's r²SCAN+rVV10 gave after the learned potential's quench.", "known_error": "It was about 4% under the measured density in 32 chalcogenide glasses and films.", "g_per_cm3": 4.57}, "thermal_conductivity": {"method": "Calculated by the harmonic theory of Allen and Feldman, in r²SCAN+rVV10 without spin, by our plane-wave PAW DFT code. That relaxed each cell's atoms again at its volume, to 0.003 eV/Å, and found its force constants by perturbation theory, at 300 eV and Γ. They were interpolated to 4×4×4 wavevectors, with the long-ranged forces of the Born charges. Those forces are left out in cell 2, where the filled and empty levels at that k-point, which may be a defect's, lie within 0.5 eV, and the levels there are smeared by 0.05 eV. A mode's diffusivity sums its couplings to the others by the heat flux, and we gave that sum's delta function a Gaussian's standard deviation of 0.43 to 0.45 meV, which is four spacings of the lower half of the modes. The modes have Bose–Einstein statistics, and the structure is frozen at every temperature. Anharmonicity, the long free paths of sound waves, any electrons' heat and a film's interfaces are left out.", "known_error": "It usually reads low, and it failed its check on changes. For about 35 chalcogenide glasses and films at room temperature, it gave a median of about 0.75 of the measured value, and 0.6 to 1.15 for eight in ten. Most bulk selenides read about 0.7, as did Ge₂Sb₂Te₅, the best-measured film, while one laboratory's films and two Te-rich glasses mostly read high. It followed the changes among bulk Ge–Ga–Se glasses, but among like tellurides it did worse than assuming none. Other temperatures are unchecked, and many such glasses soften or crystallise below 600 K.", "numerical_tests": "In tests on about ten chalcogenide cells, another k-point moved the value at 300 K by up to 4%, and the recommended 500 eV by about 1% at most. Leaving out the Born charges' forces lowered it by 2 to 6%. VASP's force constants, with our own sum, gave 7% more in one cell. Twice the atoms moved GeSe₂'s by −1 ± 3%.", "at_300_k_w_per_m_k": 0.173, "its_standard_error_over_the_cells": 0.004, "by_cell_at_300_k_w_per_m_k": {"1": 0.17, "2": 0.164, "3": 0.163, "4": 0.184, "5": 0.187, "6": 0.171}, "thermal_diffusivity_at_300_k_mm2_per_s": 0.122, "by_temperature_w_per_m_k": {"100 K": 0.153, "150 K": 0.164, "200 K": 0.169, "250 K": 0.172, "300 K": 0.173, "400 K": 0.175, "500 K": 0.175, "600 K": 0.176}}, "minimum_thermal_conductivity": {"method": "Cahill and Pohl's formula, for comparison, with the speeds of sound from Voigt's averages of VASP's r²SCAN+rVV10 elastic constants. For those a learned potential proposed how the ions follow a strain.", "known_error": "It reads high. For about 35 chalcogenides, the value at 300 K was a median 1.3 times the measured one, and 1.1 to 2.1 for eight in ten. Such cells' Young's moduli average about 14% under the measured ones, so the speeds are probably a little low.", "longitudinal_and_transverse_speeds_km_per_s": [2.67, 1.47], "at_300_k_w_per_m_k": 0.34, "at_high_temperature_w_per_m_k": 0.34}, "thermodynamics": {"method": "Our harmonic sums over the same r²SCAN+rVV10 modes of our DFT code, at constant volume.", "known_error": "They weren't checked against measurements. They leave out anharmonicity, expansion, the glass transition and the configurational entropy.", "heat_capacity_j_per_g_k": {"100 K": 0.22, "150 K": 0.268, "200 K": 0.291, "250 K": 0.303, "300 K": 0.311, "400 K": 0.318, "500 K": 0.322, "600 K": 0.324}, "vibrational_entropy_at_300_k_j_per_k_and_mole_of_atoms": 38.7, "zero_point_energy_mev_per_atom": 28.4}, "vibrations": {"method": "Our sums over the same harmonic r²SCAN+rVV10 modes and Allen–Feldman diffusivities of our DFT code, with the cells pooled. A participation ratio is 1 where all atoms share a mode's energy equally.", "known_error": "They weren't checked against measurements. In four cells of various glasses, VASP's wavenumbers agreed within about 5 cm⁻¹ (root mean square). So small a cell describes the lowest band poorly, and overstates a localised mode's participation ratio.", "columns": ["per cent of the modes", "their mean diffusivity in mm²/s", "per cent of the conductivity at 300 K", "their mean participation ratio at Γ", "per cent of the infrared intensity at Γ, by the Born charges of cells 1, 3, 4, 5 and 6"], "by_wavenumber_per_cm": {"0 to 20": [1.3, 0.672, 7.6, 0.36, 0.1], "20 to 40": [6.5, 0.349, 19.6, 0.45, 0.9], "40 to 60": [9.1, 0.253, 19.8, 0.46, 1.7], "60 to 80": [10.3, 0.192, 16.9, 0.47, 2.8], "80 to 100": [10.2, 0.15, 13.1, 0.48, 3.9], "100 to 120": [8.2, 0.119, 8.3, 0.44, 3.7], "120 to 140": [5.8, 0.077, 3.8, 0.34, 3.2], "140 to 160": [2.5, 0.027, 0.6, 0.15, 3.0], "160 to 180": [4.4, 0.031, 1.1, 0.16, 4.6], "180 to 200": [5.3, 0.029, 1.2, 0.17, 7.4], "200 to 220": [5.6, 0.021, 0.9, 0.14, 10.4], "220 to 240": [8.0, 0.029, 1.8, 0.18, 17.9], "240 to 260": [8.5, 0.035, 2.3, 0.21, 16.2], "260 to 280": [8.0, 0.035, 2.1, 0.19, 13.5], "280 to 300": [5.1, 0.017, 0.6, 0.1, 7.6], "300 to 320": [1.2, 0.007, 0.1, 0.04, 2.8], "320 to 340": [0.1, 0.002, 0.0, 0.02, 0.3]}}, "dielectric_response": {"method": "Perturbation theory in r²SCAN+rVV10 by our DFT code, on one shifted k-point, with the ions' part from the harmonic modes at Γ. One soft mode can dominate that part in a cell, so these are medians over cells 1, 3, 4, 5 and 6.", "known_error": "These weren't checked against measurements, and defect levels in a quenched cell's gap can inflate them. In 99 chalcogenide cells the electronic constant was a median 6% above that of a method in VASP, and the static one 9%. In cells 1, 4 and 6, the program warned that the k-points may be too few for this response.", "electronic_dielectric_constant": 9.71, "static_dielectric_constant": 14.0, "mean_born_charges_e": {"As": 0.09, "Ge": 2.06, "Se": -1.6}}, "run_times": ["r²SCAN+rVV10 relaxation, perturbation theory with a field and Allen–Feldman sums in our DFT code, 5 runs (100 atoms): 930 to 1,259 s each on 16 vCPUs (AMD EPYC).", "r²SCAN+rVV10 relaxation, perturbation theory and Allen–Feldman sums in our DFT code (100 atoms): 1,047 s on 16 vCPUs (AMD EPYC)."]}